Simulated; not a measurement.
{"formula": "ScTiCu4ZnGa", "space_group": "P4/mmm", "property": "plasma frequency and Fermi velocity", "method": {"name": "r²SCAN", "program": "The DFT code and BoltzTraP2 26.3.1", "known_error": "In our tests on 28 metals, its plasma frequencies missed the measured ones by 13% in the median and were mostly too high, most of all in the magnets Fe and FeSn, at 1.7 and 2.6 times the measured."}, "notes": ["BoltzTraP2 interpolated the bands from 180 irreducible k-points. The sums over the Fermi surface are at 300 K, without spin–orbit coupling. The plasma frequency is Drude's, unscreened. All electrons are taken to have one mean free path λ, which isn't calculated. Correlations that make electrons heavier are left out."], "values": {"plasma_frequency_eV": 4.17, "rms_fermi_velocity_1e5_m_per_s": 5.19, "resistivity_times_mean_free_path_1e-16_ohm_m2": 15.4, "lowest_plasma_frequency_eV": 4.14, "highest_plasma_frequency_eV": 4.22, "resistivity_times_mean_free_path_along_best_axis_1e-16_ohm_m2": 15.2, "resistivity_times_mean_free_path_along_worst_axis_1e-16_ohm_m2": 15.8}, "structure": {"cell": {"a": 4.241, "c": 6.12}, "sites": [["Sc", "1a", 0, 0, 0], ["Ti", "1d", 0.5, 0.5, 0.5], ["Cu", "4i", 0, 0.5, 0.263], ["Zn", "1c", 0.5, 0.5, 0], ["Ga", "1b", 0, 0, 0.5]], "relaxed_in": "r²SCAN", "starting_structure": "a calculated one from the Open Quantum Materials Database"}, "ground_state": {"method": "r²SCAN", "program": "dft", "energy_above_hull_meV_per_atom": 22, "magnetic_order": "none"}, "notes_on_the_results": {"notes": ["The plasma frequency is 4.14 eV in the ab plane and 4.22 along c, with a root mean square of 4.17. On their own k-mesh, these sums have 0.34 states per eV and atom at the Fermi level.", "The resistivity times λ is 15.2 × 10⁻¹⁶ Ω m² in the ab plane and 15.8 along c, with a harmonic mean of 15.4."]}, "run_times": {"this_property": ["r²SCAN single point with band energies, 2 runs (8 atoms, 392 k-points): 14 s (bands at 75 k-points) and 17 s (bands at 180 k-points) on 4 vCPUs (AMD EPYC).", "r²SCAN single point with band energies (8 atoms, 392 k-points, bands at 320 k-points): 11 s on 16 vCPUs (AMD EPYC).", "BoltzTraP2, band interpolation and Boltzmann transport, 2 runs (8 atoms, 4 bands): 4 s (75 irreducible k-points) and 6 s (180 irreducible k-points) on 4 vCPUs (AMD EPYC).", "Together these used 5.7 vCPU-minutes."]}}